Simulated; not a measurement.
{"formula": "AgRhIrO6", "space_group": "P-31c", "property": "orbital make-up of the electronic states", "method": {"name": "r²SCAN, with Löwdin's projections of the states", "program": "our DFT code", "known_error": "In our tests on 61 crystals, our DFT code and VASP agreed within 0.05 eV on a centre and 1 point on a share nine times in ten, but another choice of orbitals often changes a share by 10 to 60% of itself, and typically moves a centre by 0.1 eV, or by 0.3 for an early metal's d and 0.7 for a metal's p."}, "notes": ["Our DFT code projects the states on free atoms' orbitals, made orthogonal by Löwdin's method, and our own script averages over energy, so counts and shares are approximate.", "A shell's centre is the mean energy of the middle 80% of its filled states, over all its element's atoms, and its marks are the means around their 10% and 90% points. Its count includes its share of the bonds, so a formally empty shell has one too.", "What a shell has below the lowest energy that is counted, as in the 2s bands of N, O and F, is left out, so its count can be short.", "Energies are from the Fermi level, and states are counted down to −12 eV. A shell may have gaps between its marks, so its centre is a mean and needn't be a level. Weight in a distant band can pull a mark far out, and the centre too.", "Densities of states are of both spins, and are converged to about 5%, except beside narrow peaks and in dips. Those at the Fermi level are averaged over about 0.1 eV, so beside a steep edge they take in its tail.", "The rest of the states lies in shells that aren't named, such as most elements' outer s, or in no orbital, as between the atoms. Most metals' empty p shells aren't projected on, so their neighbours' counts and shares take in part of that weight.", "These states are calculated without spin–orbit coupling, which would split Ir 5d.", "The remaining notes are on the crystal's structure and ground state.", "Without a U, r²SCAN can turn an insulating oxide or halide with moments into a metal.", "The magnetic orders were compared without spin–orbit coupling, which is strong on Rh and Ir, and can change which is lowest.", "r²SCAN can give a metal moments that are too large, or that the real one lacks, and can choose the wrong order."], "caution": "The crystal's structure or ground state is in some doubt; see the notes after the results.", "structure": {"cell": {"a": 5.181, "c": 9.126}, "sites": [["Ag", "2b", 0, 0, 0], ["Rh", "2c", "1/3", "2/3", 0.25], ["Ir", "2d", "2/3", "1/3", 0.25], ["O", "12i", 0.005, 0.375, 0.635]], "relaxed_in": "r²SCAN", "starting_structure": "a calculated one from the Alexandria database"}, "values": {"filled_shells": {"Ag 4d": {"electrons_per_atom": 9.5, "centre_eV": -2.89, "lower_mark_eV": -5.0, "upper_mark_eV": -1.1}, "Rh 4d": {"electrons_per_atom": 6.9, "centre_eV": -3.63, "lower_mark_eV": -7.1, "upper_mark_eV": -0.5}, "Ir 5d": {"electrons_per_atom": 6.2, "centre_eV": -4.88, "lower_mark_eV": -7.4, "upper_mark_eV": -0.6}, "O 2p": {"electrons_per_atom": 4.8, "centre_eV": -4.08, "lower_mark_eV": -7.1, "upper_mark_eV": -1.0}}, "states_at_the_fermi_level_per_eV_per_atom": 0.58, "mean_states_per_eV_per_atom_in_ranges_from_the_fermi_level": {"−1.5 to 0 eV": 0.65, "−0.3 to 0 eV": 0.71, "0 to 0.3 eV": 0.39, "0 to 1.5 eV": 0.37}, "shares_at_the_fermi_level_percent": {"O 2p": 48, "Rh 4d": 23, "Ir 5d": 16, "Ag 4d": 10, "the rest": 4}, "states_at_the_fermi_level_per_eV_per_atom_of_its_element": {"Ag 4d": 0.53, "Rh 4d": 1.18, "Ir 5d": 0.81, "O 2p": 0.41}}, "ground_state": {"method": "r²SCAN", "program": "our DFT code", "energy_above_hull_meV_per_atom": 83, "magnetic_order": "antiferromagnetic"}, "notes_on_the_results": {"notes": ["Within 1.5 eV of the Fermi level the density of states, per eV and atom and averaged over about 0.1 eV, is highest (0.80) at −0.55 eV. Within 1.5 eV of the Fermi level it is lowest (0.000) at the upper end of that range.", "The remaining notes are on the crystal's structure and ground state.", "In its magnetic order, a distortion strains the crystal by up to 1.2% and shifts atoms by up to 0.04 Å, which is averaged out in the structure that is given."]}, "run_times": {"this_property": ["Our DFT code, r²SCAN single point with density of states (36 atoms, 112 k-points, 832-point k-mesh for the density of states, spin-polarised): 5.6 min on 16 vCPUs (Intel Xeon)."]}}